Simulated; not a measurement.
{"formula": "Ba2GaTaO6", "space_group": "Fm-3m", "property": "infrared spectrum", "method": {"name": "r²SCAN, from the harmonic vibrations at Γ and the Born charges", "program": "dft", "known_error": "In our tests of r²SCAN on 200 measured infrared and Raman lines of 41 crystals, half of the frequencies were within 1.6% and nine in ten within 7%, soft ones worst, but no intensity was compared with a measurement."}, "notes": ["By symmetry, the optical modes are A1g + Eg + 2T2g, seen in Raman spectra alone; 4T1u, seen in infrared spectra alone; and T1g + T2u, seen in neither.", "Only a few kinds of bond are examined in naming a mode's motion, so it may also stretch others.", "The lines are at their harmonic, transverse frequencies. Stability away from Γ wasn't calculated. Intensities are areas, averaged over directions and for a mole of the formula as it's written. A relative one has the largest as 100, and is null where symmetry forbids the line. Only the main shares of the kinetic energy are given.", "The values leave out spin–orbit coupling.", "The remaining notes are on the crystal's structure and ground state.", "In a wide-gap oxide of Ti, V, Nb, Ta, Mo or W, the gap in r²SCAN is typically 0 to 15% below the measured edge of absorption, by our tests.", "With spin–orbit coupling a gap in r²SCAN is usually too narrow, so it needn't be nearer the real one than the gap without."], "structure": {"cell": {"a": 8.062}, "sites": [["Ba", "8c", 0.25, 0.25, 0.25], ["Ga", "4a", 0, 0, 0], ["Ta", "4b", 0.5, 0.5, 0.5], ["O", "24e", 0.2518, 0, 0]], "relaxed_in": "r²SCAN", "starting_structure": "a calculated one from the Alexandria database"}, "values": {"infrared_active_lines": 4, "strongest_line_cm-1": 214, "its_intensity_km_per_mol": 6048, "total_intensity_km_per_mol": 10870, "highest_polar_longitudinal_frequency_cm-1": 671, "lines": [{"frequency_cm-1": 132, "symmetry": "T2g", "relative_intensity": null, "raman_active": true, "kinetic_energy": "Ba 100%"}, {"frequency_cm-1": 148, "symmetry": "T1u", "relative_intensity": 4, "raman_active": false, "kinetic_energy": "Ba 55%, Ta 26%"}, {"frequency_cm-1": 175, "symmetry": "T1g", "relative_intensity": null, "raman_active": false, "kinetic_energy": "O 100%"}, {"frequency_cm-1": 214, "symmetry": "T1u", "relative_intensity": 100, "raman_active": false, "kinetic_energy": "Ga 57%, O 42%", "motion": "stretches Ga–O"}, {"frequency_cm-1": 273, "symmetry": "T1u", "relative_intensity": 44, "raman_active": false, "kinetic_energy": "Ta 43%, O 37%, Ga 20%"}, {"frequency_cm-1": 294, "symmetry": "T2u", "relative_intensity": null, "raman_active": false, "kinetic_energy": "O 100%"}, {"frequency_cm-1": 425, "symmetry": "T2g", "relative_intensity": null, "raman_active": true, "kinetic_energy": "O 100%"}, {"frequency_cm-1": 487, "symmetry": "Eg", "relative_intensity": null, "raman_active": true, "kinetic_energy": "O 100%", "motion": "stretches Ta–O and Ga–O"}, {"frequency_cm-1": 545, "symmetry": "T1u", "relative_intensity": 31, "raman_active": false, "kinetic_energy": "O 98%", "motion": "stretches Ta–O and Ga–O"}, {"frequency_cm-1": 789, "symmetry": "A1g", "relative_intensity": null, "raman_active": true, "kinetic_energy": "O 100%", "motion": "stretches Ta–O and Ga–O"}]}, "ground_state": {"method": "r²SCAN", "program": "dft", "energy_above_hull_meV_per_atom": 0, "magnetic_order": "none"}, "notes_on_the_results": {"notes": ["The Born charges, as means over directions and each element's atoms, are 2.78 for Ba, 4.28 for Ga, 6.42 for Ta and −2.71 for O. A line's dipole needn't follow from the mean Born charges, since their principal values run from −4.09 to −2.02 for O. A flat surface's strongest phonon polariton, at which the permittivity is −1, lies at 638 cm⁻¹, and most of its motion is that of lines of higher frequency than the one at 214 cm⁻¹."]}, "run_times": {"this_property": ["r²SCAN DFPT Γ-point phonons, permittivity and Born charges with their ground state (10 atoms, 4×4×4 k-mesh, further k-points of its own for the field's response): 47 s on 4 vCPUs (Intel Xeon)."]}}